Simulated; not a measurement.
{"formula": "Mn3CAs", "space_group": "Cmcm", "property": "altermagnetism and spin splitting", "method": {"name": "r²SCAN", "program": "dft", "known_error": "Its classing of a given order agreed with a second analysis for all 137 antiferromagnets in our tests, so it is as sure as the calculated order and structure."}, "notes": ["The remaining notes are on the crystal's structure and ground state.", "r²SCAN can give a metal moments that are too large, or that the real one lacks, and can choose the wrong order."], "values": {"is_altermagnet": false, "largest_spin_moment_within_a_sphere_μB": 2.9, "best_other_order_less_best_altermagnet_meV_per_magnetic_atom": -100}, "structure": {"cell": {"a": 3.133, "b": 10.38, "c": 7.592}, "sites": [["Mn", "4c", 0, 0.0488, 0.25], ["Mn", "8f", 0, 0.375, 0.0494], ["C", "4a", 0, 0, 0], ["As", "4c", 0, 0.7472, 0.25]], "relaxed_in": "r²SCAN", "starting_structure": "a calculated one from the Open Quantum Materials Database"}, "ground_state": {"method": "r²SCAN", "program": "dft", "energy_above_hull_meV_per_atom": 61, "magnetic_order": "antiferromagnetic"}, "notes_on_the_results": {"notes": ["In the calculated order, spins are opposed in all of the Mn2–Mn2 pairs at 2.70 Å and in none of the Mn1–Mn2 pairs at 2.83 Å. An element's sites are numbered as they come in the structure. The real crystal's pattern can be another.", "It isn't an altermagnet, since an inversion takes one spin's atoms to the other's, which makes the two spins' bands the same at every k-point. Of the orders that were searched, the best altermagnet lies 100 meV per Mn higher. That compares the best order of each sort on the structure and k-points of the search's rougher runs, and so leaves out what each gains by relaxing."]}}